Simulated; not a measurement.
{"material": "amorphous Y₂Zr₂O₇ on 4H-SiC", "family": "amorphous insulators on GaN and silicon carbide", "design": {"channel": "4H-SiC", "host": "Zr", "guest": "Y", "share": 0.5, "nitrogen": 0}, "what": "one periodic stack of amorphous Y₂Zr₂O₇ and 4H-SiC(0001), with two interfaces", "formula": "Y16Zr16C120H24O68Si120", "method": "Quenched from the melt with the learned potential PET-MAD, and partly relaxed in r²SCAN with the channel's inner planes held. The barriers use this stack's line-up, HSE06 edges for the channel, and dielectric-dependent PBE0 edges for the vibrating glass. The channel is two mirrored halves, whose backs are capped with hydrogen and face each other across a gap.", "check_against_measurements": {"summary": "Barriers for holes were compared with 18 photoemission values from three groups, mostly of simple oxides on GaN. A change of insulator within one group's values was 0.63 eV off, against 1.03 eV for predicting no change, but among the metal oxides alone it was hardly better than predicting no change. Barriers for electrons failed the same check (1.6 eV off, no better than no change), and oxynitrides, the interface's own dipole and the other properties are unchecked.", "properties": {"barrier for holes": {"bar": "missed, with an error in a change of 0.63 eV, where 0.5 was allowed and predicting no change gives 1.03", "least_change_taken_as_resolved": "0.65 eV"}}, "failed": {"barrier for electrons": "an error in a change of 1.63 eV, against a bar of 0.50 and 1.60 for predicting no change"}}, "known_limit": "Against 12 measured cases on GaN and SiC, ten of this method's conduction edges were within about 0.8 eV, as often high as low. MgO's was about 3 eV too low, and that of an oxide of Al and Ti 1.5 eV too high. So a change in the barrier for electrons between insulators was no better than predicting none.", "caveats": ["By our own rule, a cell is partly crystallised if its cations' strongest Bragg peak is over half a perfect crystal's. Glassy ones have 0.15 to 0.4 of it, and some lie between.", "The hybrid's gaps of these glasses can miss those of real films by about 2 eV either way. Silica's is 9.9 eV against a measured 8.9 (Afanas'ev and Stesmans, 2000), and MgO's barriers on GaN are 2.3 eV for holes and 0.1 for electrons, against a measured 1.2 and 2.8 (Supardan and colleagues, 2019)."], "quench_ps": 13.8, "partly_crystallised": false, "strongest_bragg_peak_of_the_cations": 0.296, "barriers_ev": {"electrons": -0.089, "holes": 2.678}, "r2scan_gap_at_one_k_point_ev": 2.248, "largest_force_left_ev_angstrom": 0.063, "structure_from_learned_potential": {"lattice_angstrom": [[9.228, 5.328, 0.0], [-9.228, 5.328, 0.0], [0.0, 0.0, 43.814]], "sites_fractional": [["Si", 0.9974, 0.5023, 0.6249], ["Si", 0.1686, 0.831, 0.6258], ["Si", 0.9983, 0.0034, 0.6263], ["Si", 0.1686, 0.3317, 0.6249], ["Si", 0.3291, 0.6599, 0.6245], ["Si", 0.3359, 0.1651, 0.6278], ["Si", 0.4968, 0.4998, 0.6259], ["Si", 0.6689, 0.8389, 0.6254], ["Si", 0.4981, 0.996, 0.6262], ["Si", 0.6685, 0.3388, 0.6273], ["Si", 0.8289, 0.6686, 0.6253], ["Si", 0.8338, 0.1723, 0.6242], ["C", 0.1653, 0.6655, 0.6106], ["C", 0.3336, 0.9988, 0.6116], ["C", 0.1683, 0.1642, 0.6118], ["C", 0.3322, 0.4981, 0.6101], ["C", 0.4981, 0.8308, 0.6116], ["C", 0.4999, 0.3332, 0.6124], ["C", 0.6647, 0.6695, 0.6111], ["C", 0.8342, 0.004, 0.6107], ["C", 0.6636, 0.1679, 0.6121], ["C", 0.832, 0.5027, 0.6111], ["C", 0.0004, 0.8351, 0.6127], ["C", 0.0014, 0.3368, 0.6109], ["Si", 0.1663, 0.6664, 0.5678], ["Si", 0.3334, 0.0001, 0.5684], ["Si", 0.1673, 0.166, 0.5685], ["Si", 0.3333, 0.4997, 0.5677], ["Si", 0.4997, 0.8329, 0.5682], ["Si", 0.4997, 0.3329, 0.5688], ["Si", 0.6661, 0.6671, 0.5682], ["Si", 0.8337, 0.0006, 0.5679], ["Si", 0.6655, 0.167, 0.5685], ["Si", 0.8326, 0.5002, 0.5681], ["Si", 0.0003, 0.8339, 0.5686], ["Si", 0.0004, 0.3342, 0.5679], ["C", 0.1667, 0.5, 0.5538], ["C", 0.3333, 0.8333, 0.5538], ["C", 0.1667, 1.0, 0.5538], ["C", 0.3333, 0.3333, 0.5538], ["C", 0.5, 0.6667, 0.5538], ["C", 0.5, 0.1667, 0.5538], ["C", 0.6667, 0.5, 0.5538], ["C", 0.8333, 0.8333, 0.5538], ["C", 0.6667, 1.0, 0.5538], ["C", 0.8333, 0.3333, 0.5538], ["C", 0.0, 0.6667, 0.5538], ["C", 0.0, 0.1667, 0.5538], ["Si", 0.1667, 0.5, 0.5105], ["Si", 0.3333, 0.8333, 0.5105], ["Si", 0.1667, 1.0, 0.5105], ["Si", 0.3333, 0.3333, 0.5105], ["Si", 0.5, 0.6667, 0.5105], ["Si", 0.5, 0.1667, 0.5105], ["Si", 0.6667, 0.5, 0.5105], ["Si", 0.8333, 0.8333, 0.5105], ["Si", 0.6667, 1.0, 0.5105], ["Si", 0.8333, 0.3333, 0.5105], ["Si", 0.0, 0.6667, 0.5105], ["Si", 0.0, 0.1667, 0.5105], ["C", 0.1667, 0.6667, 0.4961], ["C", 0.3333, 0.0, 0.4961], ["C", 0.1667, 0.1667, 0.4961], ["C", 0.3333, 0.5, 0.4961], ["C", 0.5, 0.8333, 0.4961], ["C", 0.5, 0.3333, 0.4961], ["C", 0.6667, 0.6667, 0.4961], ["C", 0.8333, 0.0, 0.4961], ["C", 0.6667, 0.1667, 0.4961], ["C", 0.8333, 0.5, 0.4961], ["C", 0.0, 0.8333, 0.4961], ["C", 0.0, 0.3333, 0.4961], ["Si", 0.1667, 0.6667, 0.4531], ["Si", 0.3333, 0.0, 0.4531], ["Si", 0.1667, 0.1667, 0.4531], ["Si", 0.3333, 0.5, 0.4531], ["Si", 0.5, 0.8333, 0.4531], ["Si", 0.5, 0.3333, 0.4531], ["Si", 0.6667, 0.6667, 0.4531], ["Si", 0.8333, 0.0, 0.4531], ["Si", 0.6667, 0.1667, 0.4531], ["Si", 0.8333, 0.5, 0.4531], ["Si", 0.0, 0.8333, 0.4531], ["Si", 0.0, 0.3333, 0.4531], ["C", 1.0, 0.5, 0.4388], ["C", 0.1667, 0.8333, 0.4388], ["C", 0.0, 0.0, 0.4388], ["C", 0.1667, 0.3333, 0.4388], ["C", 0.3333, 0.6667, 0.4388], ["C", 0.3333, 0.1667, 0.4388], ["C", 0.5, 0.5, 0.4388], ["C", 0.6667, 0.8333, 0.4388], ["C", 0.5, 1.0, 0.4388], ["C", 0.6667, 0.3333, 0.4388], ["C", 0.8333, 0.6667, 0.4388], ["C", 0.8333, 0.1667, 0.4388], ["Si", 1.0, 0.5, 0.3956], ["Si", 0.1667, 0.8333, 0.3956], ["Si", 0.0, 0.0, 0.3956], ["Si", 0.1667, 0.3333, 0.3956], ["Si", 0.3333, 0.6667, 0.3956], ["Si", 0.3333, 0.1667, 0.3956], ["Si", 0.5, 0.5, 0.3956], ["Si", 0.6667, 0.8333, 0.3956], ["Si", 0.5, 1.0, 0.3956], ["Si", 0.6667, 0.3333, 0.3956], ["Si", 0.8333, 0.6667, 0.3956], ["Si", 0.8333, 0.1667, 0.3956], ["C", 0.1667, 0.6667, 0.3812], ["C", 0.3333, 0.0, 0.3812], ["C", 0.1667, 0.1667, 0.3812], ["C", 0.3333, 0.5, 0.3812], ["C", 0.5, 0.8333, 0.3812], ["C", 0.5, 0.3333, 0.3812], ["C", 0.6667, 0.6667, 0.3812], ["C", 0.8333, 0.0, 0.3812], ["C", 0.6667, 0.1667, 0.3812], ["C", 0.8333, 0.5, 0.3812], ["C", 0.0, 0.8333, 0.3812], ["C", 0.0, 0.3333, 0.3812], ["H", 0.1667, 0.6667, 0.3568], ["H", 0.3333, 0.0, 0.3568], ["H", 0.1667, 0.1667, 0.3568], ["H", 0.3333, 0.5, 0.3568], ["H", 0.5, 0.8333, 0.3568], ["H", 0.5, 0.3333, 0.3568], ["H", 0.6667, 0.6667, 0.3568], ["H", 0.8333, 0.0, 0.3568], ["H", 0.6667, 0.1667, 0.3568], ["H", 0.8333, 0.5, 0.3568], ["H", 0.0, 0.8333, 0.3568], ["H", 0.0, 0.3333, 0.3568], ["Si", 0.0035, 0.504, 0.9986], ["Si", 0.1709, 0.8422, 0.9997], ["Si", 0.9959, 0.0024, 0.0017], ["Si", 0.1702, 0.3363, 0.0018], ["Si", 0.3349, 0.6747, 0.9999], ["Si", 0.3346, 0.1688, 0.9998], ["Si", 0.501, 0.504, 0.9994], ["Si", 0.6659, 0.8358, 0.0012], ["Si", 0.5051, 0.005, 0.0005], ["Si", 0.6682, 0.3343, 0.999], ["Si", 0.8373, 0.6677, 0.9998], ["Si", 0.8385, 0.1737, 0.9993], ["C", 0.1663, 0.6719, 0.0134], ["C", 0.3363, 0.0039, 0.0144], ["C", 0.1671, 0.1673, 0.0148], ["C", 0.3361, 0.506, 0.0142], ["C", 0.501, 0.8365, 0.0152], ["C", 0.5007, 0.3362, 0.0135], ["C", 0.6698, 0.6689, 0.0138], ["C", 0.8319, 0.0041, 0.0149], ["C", 0.6713, 0.171, 0.0142], ["C", 0.8363, 0.5011, 0.0138], ["C", 0.0017, 0.8367, 0.014], ["C", 0.0032, 0.339, 0.0141], ["Si", 0.1663, 0.6675, 0.0571], ["Si", 0.3337, 0.0005, 0.0574], ["Si", 0.1669, 0.1666, 0.0577], ["Si", 0.3342, 0.5013, 0.0574], ["Si", 0.5, 0.8338, 0.0577], ["Si", 0.5, 0.3338, 0.057], ["Si", 0.6671, 0.6666, 0.0572], ["Si", 0.8327, 0.0009, 0.0577], ["Si", 0.6677, 0.1675, 0.0572], ["Si", 0.834, 0.4999, 0.0571], ["Si", 0.0003, 0.8337, 0.0574], ["Si", 1.0, 0.3345, 0.0574], ["C", 0.1667, 0.5, 0.0717], ["C", 0.3333, 0.8333, 0.0717], ["C", 0.1667, 1.0, 0.0717], ["C", 0.3333, 0.3333, 0.0717], ["C", 0.5, 0.6667, 0.0717], ["C", 0.5, 0.1667, 0.0717], ["C", 0.6667, 0.5, 0.0717], ["C", 0.8333, 0.8333, 0.0717], ["C", 0.6667, 1.0, 0.0717], ["C", 0.8333, 0.3333, 0.0717], ["C", 0.0, 0.6667, 0.0717], ["C", 0.0, 0.1667, 0.0717], ["Si", 0.1667, 0.5, 0.1149], ["Si", 0.3333, 0.8333, 0.1149], ["Si", 0.1667, 1.0, 0.1149], ["Si", 0.3333, 0.3333, 0.1149], ["Si", 0.5, 0.6667, 0.1149], ["Si", 0.5, 0.1667, 0.1149], ["Si", 0.6667, 0.5, 0.1149], ["Si", 0.8333, 0.8333, 0.1149], ["Si", 0.6667, 1.0, 0.1149], ["Si", 0.8333, 0.3333, 0.1149], ["Si", 0.0, 0.6667, 0.1149], ["Si", 0.0, 0.1667, 0.1149], ["C", 0.1667, 0.6667, 0.1293], ["C", 0.3333, 0.0, 0.1293], ["C", 0.1667, 0.1667, 0.1293], ["C", 0.3333, 0.5, 0.1293], ["C", 0.5, 0.8333, 0.1293], ["C", 0.5, 0.3333, 0.1293], ["C", 0.6667, 0.6667, 0.1293], ["C", 0.8333, 0.0, 0.1293], ["C", 0.6667, 0.1667, 0.1293], ["C", 0.8333, 0.5, 0.1293], ["C", 0.0, 0.8333, 0.1293], ["C", 0.0, 0.3333, 0.1293], ["Si", 0.1667, 0.6667, 0.1724], ["Si", 0.3333, 0.0, 0.1724], ["Si", 0.1667, 0.1667, 0.1724], ["Si", 0.3333, 0.5, 0.1724], ["Si", 0.5, 0.8333, 0.1724], ["Si", 0.5, 0.3333, 0.1724], ["Si", 0.6667, 0.6667, 0.1724], ["Si", 0.8333, 0.0, 0.1724], ["Si", 0.6667, 0.1667, 0.1724], ["Si", 0.8333, 0.5, 0.1724], ["Si", 0.0, 0.8333, 0.1724], ["Si", 0.0, 0.3333, 0.1724], ["C", 1.0, 0.5, 0.1866], ["C", 0.1667, 0.8333, 0.1866], ["C", 0.0, 0.0, 0.1866], ["C", 0.1667, 0.3333, 0.1866], ["C", 0.3333, 0.6667, 0.1866], ["C", 0.3333, 0.1667, 0.1866], ["C", 0.5, 0.5, 0.1866], ["C", 0.6667, 0.8333, 0.1866], ["C", 0.5, 1.0, 0.1866], ["C", 0.6667, 0.3333, 0.1866], ["C", 0.8333, 0.6667, 0.1866], ["C", 0.8333, 0.1667, 0.1866], ["Si", 1.0, 0.5, 0.2299], ["Si", 0.1667, 0.8333, 0.2299], ["Si", 0.0, 0.0, 0.2299], ["Si", 0.1667, 0.3333, 0.2299], ["Si", 0.3333, 0.6667, 0.2299], ["Si", 0.3333, 0.1667, 0.2299], ["Si", 0.5, 0.5, 0.2299], ["Si", 0.6667, 0.8333, 0.2299], ["Si", 0.5, 1.0, 0.2299], ["Si", 0.6667, 0.3333, 0.2299], ["Si", 0.8333, 0.6667, 0.2299], ["Si", 0.8333, 0.1667, 0.2299], ["C", 0.1667, 0.6667, 0.2443], ["C", 0.3333, 0.0, 0.2443], ["C", 0.1667, 0.1667, 0.2443], ["C", 0.3333, 0.5, 0.2443], ["C", 0.5, 0.8333, 0.2443], ["C", 0.5, 0.3333, 0.2443], ["C", 0.6667, 0.6667, 0.2443], ["C", 0.8333, 0.0, 0.2443], ["C", 0.6667, 0.1667, 0.2443], ["C", 0.8333, 0.5, 0.2443], ["C", 0.0, 0.8333, 0.2443], ["C", 0.0, 0.3333, 0.2443], ["H", 0.1667, 0.6667, 0.2687], ["H", 0.3333, 0.0, 0.2687], ["H", 0.1667, 0.1667, 0.2687], ["H", 0.3333, 0.5, 0.2687], ["H", 0.5, 0.8333, 0.2687], ["H", 0.5, 0.3333, 0.2687], ["H", 0.6667, 0.6667, 0.2687], ["H", 0.8333, 0.0, 0.2687], ["H", 0.6667, 0.1667, 0.2687], ["H", 0.8333, 0.5, 0.2687], ["H", 0.0, 0.8333, 0.2687], ["H", 0.0, 0.3333, 0.2687], ["Y", 0.2164, 0.635, 0.7704], ["O", 0.8153, 0.666, 0.6628], ["O", 0.0564, 0.8311, 0.8547], ["Zr", 0.9057, 0.3211, 0.8533], ["O", 0.3361, 0.69, 0.963], ["O", 0.7004, 0.0844, 0.7214], ["Zr", 0.5876, 0.9104, 0.8636], ["Zr", 0.3424, 0.7963, 0.6941], ["O", 0.7979, 0.9336, 0.8645], ["Y", 0.1057, 0.4314, 0.6914], ["O", 0.0914, 0.1916, 0.9126], ["O", 0.6423, 0.9551, 0.8175], ["O", 0.5051, 0.5161, 0.9616], ["O", 0.8564, 0.5901, 0.9005], ["O", 0.4022, 0.9311, 0.8569], ["O", 0.439, 0.9294, 0.7753], ["O", 0.7119, 0.2377, 0.7818], ["O", 0.5644, 0.9088, 0.9096], ["O", 0.7517, 0.6596, 0.8423], ["O", 0.1945, 0.7303, 0.9053], ["Zr", 0.0184, 0.6866, 0.9316], ["O", 0.3116, 0.6461, 0.662], ["O", 0.6813, 0.352, 0.665], ["O", 0.2668, 0.4935, 0.9079], ["O", 0.6846, 0.8599, 0.663], ["Y", 0.6857, 0.4226, 0.7597], ["Zr", 0.8692, 0.5638, 0.6952], ["Zr", 0.2457, 0.0165, 0.852], ["O", 0.878, 0.4896, 0.8391], ["Y", 0.6591, 0.4849, 0.932], ["O", 0.5985, 0.4641, 0.8006], ["Zr", 0.1478, 0.0646, 0.9343], ["O", 0.5081, 0.0103, 0.9639], ["O", 0.7059, 0.5595, 0.7209], ["Y", 0.3234, 0.0525, 0.76], ["O", 0.068, 0.3987, 0.7752], ["Y", 0.187, 0.342, 0.8135], ["O", 0.4672, 0.7073, 0.8538], ["Y", 0.4736, 0.6681, 0.9316], ["O", 0.0175, 0.5112, 0.9592], ["O", 0.4853, 0.7593, 0.7181], ["Y", 0.6205, 0.8981, 0.7548], ["O", 0.1106, 0.0044, 0.7432], ["Y", 0.7958, 0.0016, 0.933], ["O", 0.4923, 0.9808, 0.6641], ["Y", 0.3068, 0.3313, 0.883], ["Zr", 0.9162, 0.826, 0.7516], ["O", 0.8514, 0.6595, 0.9624], ["O", 0.8546, 0.4039, 0.7265], ["O", 0.8572, 0.1832, 0.9616], ["O", 0.1782, 0.8236, 0.6634], ["Y", 0.5442, 0.1701, 0.6952], ["Zr", 0.5412, 0.6113, 0.8139], ["O", 0.1302, 0.4494, 0.8475], ["Zr", 0.9547, 0.6887, 0.8171], ["O", 0.9476, 0.1878, 0.8273], ["O", 0.6725, 0.2039, 0.8485], ["Y", 0.1473, 0.9755, 0.6922], ["Zr", 0.078, 0.3751, 0.9306], ["O", 0.0054, 0.8694, 0.9145], ["O", 0.9893, 0.5085, 0.663], ["O", 0.1886, 0.1639, 0.8461], ["O", 0.9182, 0.3044, 0.8976], ["O", 0.8368, 0.1811, 0.6615], ["O", 0.1712, 0.3332, 0.9648], ["Zr", 0.885, 0.2539, 0.7525], ["O", 0.3366, 0.9655, 0.7153], ["O", 0.8526, 0.0622, 0.7725], ["O", 0.189, 0.6318, 0.7208], ["O", 0.3203, 0.1568, 0.9622], ["O", 0.3416, 0.1498, 0.6653], ["O", 0.7903, 0.8703, 0.7228], ["O", 0.6674, 0.3372, 0.9624], ["O", 0.8987, 0.6409, 0.7735], ["Zr", 0.8518, 0.977, 0.8135], ["O", 0.4064, 0.4338, 0.8399], ["Y", 0.2392, 0.6786, 0.8585], ["O", 0.9913, 0.2221, 0.7169], ["Zr", 0.8445, 0.7713, 0.8822], ["O", 0.4923, 0.5059, 0.6624], ["O", 0.4937, 0.239, 0.7396], ["O", 0.1723, 0.3293, 0.6614], ["Y", 0.3779, 0.9414, 0.926], ["Zr", 0.5599, 0.0882, 0.8089], ["O", 0.3796, 0.1079, 0.8125], ["O", 0.698, 0.7761, 0.7858], ["O", 0.3626, 0.5712, 0.7908], ["Y", 0.6373, 0.4094, 0.8485], ["O", 0.6609, 0.8374, 0.9638], ["O", 0.1728, 0.856, 0.9609], ["O", 0.5275, 0.3823, 0.8914], ["O", 0.29, 0.075, 0.8975], ["O", 0.9912, 0.757, 0.7153], ["Y", 0.6149, 0.669, 0.6935], ["O", 0.9797, 0.8943, 0.7999], ["Zr", 0.8357, 0.0459, 0.6924], ["O", 0.9895, 0.0087, 0.6645], ["O", 0.6827, 0.7128, 0.9102], ["O", 0.9807, 0.0015, 0.9641], ["O", 0.1533, 0.707, 0.8127]]}, "structure_after_r2scan": {"lattice_angstrom": [[9.228, 5.328, 0.0], [-9.228, 5.328, 0.0], [0.0, 0.0, 43.814]], "sites_fractional": [["Si", 0.9971, 0.4995, 0.6246], ["Si", 0.1678, 0.8278, 0.6257], ["Si", 0.9974, 0.9999, 0.6263], ["Si", 0.1685, 0.3303, 0.625], ["Si", 0.329, 0.658, 0.6238], ["Si", 0.3332, 0.1609, 0.6277], ["Si", 0.4953, 0.4956, 0.6255], ["Si", 0.667, 0.8341, 0.6248], ["Si", 0.4965, 0.9917, 0.6262], ["Si", 0.6669, 0.3348, 0.627], ["Si", 0.828, 0.6646, 0.6253], ["Si", 0.8341, 0.1692, 0.6248], ["C", 0.1644, 0.6629, 0.6104], ["C", 0.3327, 0.996, 0.6116], ["C", 0.1669, 0.1622, 0.612], ["C", 0.3317, 0.4956, 0.6098], ["C", 0.4979, 0.8285, 0.6112], ["C", 0.4984, 0.3293, 0.6123], ["C", 0.664, 0.6657, 0.6111], ["C", 0.8333, 0.0011, 0.611], ["C", 0.6637, 0.1646, 0.6126], ["C", 0.8311, 0.4993, 0.6112], ["C", 0.9993, 0.8319, 0.6128], ["C", 0.0006, 0.334, 0.6111], ["Si", 0.1661, 0.666, 0.5677], ["Si", 0.3333, 0.9995, 0.5685], ["Si", 0.1671, 0.1656, 0.5686], ["Si", 0.3331, 0.4991, 0.5676], ["Si", 0.4996, 0.8325, 0.568], ["Si", 0.4994, 0.332, 0.5687], ["Si", 0.666, 0.6665, 0.5681], ["Si", 0.8336, 0.0003, 0.568], ["Si", 0.6655, 0.1663, 0.5687], ["Si", 0.8325, 0.4997, 0.5681], ["Si", 0.0001, 0.8334, 0.5687], ["Si", 0.0003, 0.3337, 0.568], ["C", 0.1667, 0.5, 0.5538], ["C", 0.3333, 0.8333, 0.5538], ["C", 0.1667, 1.0, 0.5538], ["C", 0.3333, 0.3333, 0.5538], ["C", 0.5, 0.6667, 0.5538], ["C", 0.5, 0.1667, 0.5538], ["C", 0.6667, 0.5, 0.5538], ["C", 0.8333, 0.8333, 0.5538], ["C", 0.6667, 1.0, 0.5538], ["C", 0.8333, 0.3333, 0.5538], ["C", 0.0, 0.6667, 0.5538], ["C", 0.0, 0.1667, 0.5538], ["Si", 0.1667, 0.5, 0.5105], ["Si", 0.3333, 0.8333, 0.5105], ["Si", 0.1667, 1.0, 0.5105], ["Si", 0.3333, 0.3333, 0.5105], ["Si", 0.5, 0.6667, 0.5105], ["Si", 0.5, 0.1667, 0.5105], ["Si", 0.6667, 0.5, 0.5105], ["Si", 0.8333, 0.8333, 0.5105], ["Si", 0.6667, 1.0, 0.5105], ["Si", 0.8333, 0.3333, 0.5105], ["Si", 0.0, 0.6667, 0.5105], ["Si", 0.0, 0.1667, 0.5105], ["C", 0.1667, 0.6667, 0.4961], ["C", 0.3333, 0.0, 0.4961], ["C", 0.1667, 0.1667, 0.4961], ["C", 0.3333, 0.5, 0.4961], ["C", 0.5, 0.8333, 0.4961], ["C", 0.5, 0.3333, 0.4961], ["C", 0.6667, 0.6667, 0.4961], ["C", 0.8333, 0.0, 0.4961], ["C", 0.6667, 0.1667, 0.4961], ["C", 0.8333, 0.5, 0.4961], ["C", 0.0, 0.8333, 0.4961], ["C", 0.0, 0.3333, 0.4961], ["Si", 0.1667, 0.6667, 0.4531], ["Si", 0.3333, 0.0, 0.4531], ["Si", 0.1667, 0.1667, 0.4531], ["Si", 0.3333, 0.5, 0.4531], ["Si", 0.5, 0.8333, 0.4531], ["Si", 0.5, 0.3333, 0.4531], ["Si", 0.6667, 0.6667, 0.4531], ["Si", 0.8333, 0.0, 0.4531], ["Si", 0.6667, 0.1667, 0.4531], ["Si", 0.8333, 0.5, 0.4531], ["Si", 0.0, 0.8333, 0.4531], ["Si", 0.0, 0.3333, 0.4531], ["C", 1.0, 0.5, 0.4388], ["C", 0.1667, 0.8333, 0.4388], ["C", 0.0, 0.0, 0.4388], ["C", 0.1667, 0.3333, 0.4388], ["C", 0.3333, 0.6667, 0.4388], ["C", 0.3333, 0.1667, 0.4388], ["C", 0.5, 0.5, 0.4388], ["C", 0.6667, 0.8333, 0.4388], ["C", 0.5, 1.0, 0.4388], ["C", 0.6667, 0.3333, 0.4388], ["C", 0.8333, 0.6667, 0.4388], ["C", 0.8333, 0.1667, 0.4388], ["Si", 1.0, 0.5, 0.3956], ["Si", 0.1667, 0.8333, 0.3956], ["Si", 0.0, 0.0, 0.3956], ["Si", 0.1667, 0.3333, 0.3956], ["Si", 0.3333, 0.6667, 0.3956], ["Si", 0.3333, 0.1667, 0.3956], ["Si", 0.5, 0.5, 0.3956], ["Si", 0.6667, 0.8333, 0.3956], ["Si", 0.5, 1.0, 0.3956], ["Si", 0.6667, 0.3333, 0.3956], ["Si", 0.8333, 0.6667, 0.3956], ["Si", 0.8333, 0.1667, 0.3956], ["C", 0.1667, 0.6667, 0.3812], ["C", 0.3333, 0.0, 0.3812], ["C", 0.1667, 0.1667, 0.3812], ["C", 0.3333, 0.5, 0.3812], ["C", 0.5, 0.8333, 0.3812], ["C", 0.5, 0.3333, 0.3812], ["C", 0.6667, 0.6667, 0.3812], ["C", 0.8333, 0.0, 0.3812], ["C", 0.6667, 0.1667, 0.3812], ["C", 0.8333, 0.5, 0.3812], ["C", 0.0, 0.8333, 0.3812], ["C", 0.0, 0.3333, 0.3812], ["H", 0.1667, 0.6667, 0.3568], ["H", 0.3333, 0.0, 0.3568], ["H", 0.1667, 0.1667, 0.3568], ["H", 0.3333, 0.5, 0.3568], ["H", 0.5, 0.8333, 0.3568], ["H", 0.5, 0.3333, 0.3568], ["H", 0.6667, 0.6667, 0.3568], ["H", 0.8333, 0.0, 0.3568], ["H", 0.6667, 0.1667, 0.3568], ["H", 0.8333, 0.5, 0.3568], ["H", 0.0, 0.8333, 0.3568], ["H", 0.0, 0.3333, 0.3568], ["Si", 0.0016, 0.5011, 0.9989], ["Si", 0.1683, 0.8394, 0.9998], ["Si", 0.9962, 0.0011, 0.0014], ["Si", 0.1698, 0.3366, 0.0016], ["Si", 0.3352, 0.6756, 0.9995], ["Si", 0.3327, 0.1673, 0.9998], ["Si", 0.5006, 0.5007, 0.9996], ["Si", 0.6655, 0.8334, 0.0008], ["Si", 0.5054, 0.005, 0.0003], ["Si", 0.6676, 0.3325, 0.9991], ["Si", 0.8341, 0.6644, 0.9997], ["Si", 0.8381, 0.1716, 0.9994], ["C", 0.1658, 0.6701, 0.0132], ["C", 0.3351, 0.0023, 0.0141], ["C", 0.1663, 0.1673, 0.0146], ["C", 0.3363, 0.5061, 0.0138], ["C", 0.5014, 0.8362, 0.0149], ["C", 0.4998, 0.3338, 0.0136], ["C", 0.6683, 0.6668, 0.0138], ["C", 0.8316, 0.0019, 0.0146], ["C", 0.6714, 0.1699, 0.0143], ["C", 0.8352, 0.4995, 0.0139], ["C", 0.9998, 0.8347, 0.0138], ["C", 0.0025, 0.3371, 0.0142], ["Si", 0.1662, 0.6672, 0.057], ["Si", 0.3335, 0.0002, 0.0573], ["Si", 0.1667, 0.1666, 0.0576], ["Si", 0.3343, 0.5016, 0.0572], ["Si", 0.5001, 0.8337, 0.0576], ["Si", 0.4998, 0.3332, 0.057], ["Si", 0.6669, 0.6663, 0.0572], ["Si", 0.8326, 0.0005, 0.0576], ["Si", 0.6679, 0.1672, 0.0572], ["Si", 0.8338, 0.4995, 0.0571], ["Si", 0.9999, 0.8332, 0.0573], ["Si", 0.9997, 0.3341, 0.0574], ["C", 0.1667, 0.5, 0.0717], ["C", 0.3333, 0.8333, 0.0717], ["C", 0.1667, 1.0, 0.0717], ["C", 0.3333, 0.3333, 0.0717], ["C", 0.5, 0.6667, 0.0717], ["C", 0.5, 0.1667, 0.0717], ["C", 0.6667, 0.5, 0.0717], ["C", 0.8333, 0.8333, 0.0717], ["C", 0.6667, 1.0, 0.0717], ["C", 0.8333, 0.3333, 0.0717], ["C", 0.0, 0.6667, 0.0717], ["C", 0.0, 0.1667, 0.0717], ["Si", 0.1667, 0.5, 0.1149], ["Si", 0.3333, 0.8333, 0.1149], ["Si", 0.1667, 1.0, 0.1149], ["Si", 0.3333, 0.3333, 0.1149], ["Si", 0.5, 0.6667, 0.1149], ["Si", 0.5, 0.1667, 0.1149], ["Si", 0.6667, 0.5, 0.1149], ["Si", 0.8333, 0.8333, 0.1149], ["Si", 0.6667, 1.0, 0.1149], ["Si", 0.8333, 0.3333, 0.1149], ["Si", 0.0, 0.6667, 0.1149], ["Si", 0.0, 0.1667, 0.1149], ["C", 0.1667, 0.6667, 0.1293], ["C", 0.3333, 0.0, 0.1293], ["C", 0.1667, 0.1667, 0.1293], ["C", 0.3333, 0.5, 0.1293], ["C", 0.5, 0.8333, 0.1293], ["C", 0.5, 0.3333, 0.1293], ["C", 0.6667, 0.6667, 0.1293], ["C", 0.8333, 0.0, 0.1293], ["C", 0.6667, 0.1667, 0.1293], ["C", 0.8333, 0.5, 0.1293], ["C", 0.0, 0.8333, 0.1293], ["C", 0.0, 0.3333, 0.1293], ["Si", 0.1667, 0.6667, 0.1724], ["Si", 0.3333, 0.0, 0.1724], ["Si", 0.1667, 0.1667, 0.1724], ["Si", 0.3333, 0.5, 0.1724], ["Si", 0.5, 0.8333, 0.1724], ["Si", 0.5, 0.3333, 0.1724], ["Si", 0.6667, 0.6667, 0.1724], ["Si", 0.8333, 0.0, 0.1724], ["Si", 0.6667, 0.1667, 0.1724], ["Si", 0.8333, 0.5, 0.1724], ["Si", 0.0, 0.8333, 0.1724], ["Si", 0.0, 0.3333, 0.1724], ["C", 1.0, 0.5, 0.1866], ["C", 0.1667, 0.8333, 0.1866], ["C", 0.0, 0.0, 0.1866], ["C", 0.1667, 0.3333, 0.1866], ["C", 0.3333, 0.6667, 0.1866], ["C", 0.3333, 0.1667, 0.1866], ["C", 0.5, 0.5, 0.1866], ["C", 0.6667, 0.8333, 0.1866], ["C", 0.5, 1.0, 0.1866], ["C", 0.6667, 0.3333, 0.1866], ["C", 0.8333, 0.6667, 0.1866], ["C", 0.8333, 0.1667, 0.1866], ["Si", 1.0, 0.5, 0.2299], ["Si", 0.1667, 0.8333, 0.2299], ["Si", 0.0, 0.0, 0.2299], ["Si", 0.1667, 0.3333, 0.2299], ["Si", 0.3333, 0.6667, 0.2299], ["Si", 0.3333, 0.1667, 0.2299], ["Si", 0.5, 0.5, 0.2299], ["Si", 0.6667, 0.8333, 0.2299], ["Si", 0.5, 1.0, 0.2299], ["Si", 0.6667, 0.3333, 0.2299], ["Si", 0.8333, 0.6667, 0.2299], ["Si", 0.8333, 0.1667, 0.2299], ["C", 0.1667, 0.6667, 0.2443], ["C", 0.3333, 0.0, 0.2443], ["C", 0.1667, 0.1667, 0.2443], ["C", 0.3333, 0.5, 0.2443], ["C", 0.5, 0.8333, 0.2443], ["C", 0.5, 0.3333, 0.2443], ["C", 0.6667, 0.6667, 0.2443], ["C", 0.8333, 0.0, 0.2443], ["C", 0.6667, 0.1667, 0.2443], ["C", 0.8333, 0.5, 0.2443], ["C", 0.0, 0.8333, 0.2443], ["C", 0.0, 0.3333, 0.2443], ["H", 0.1667, 0.6667, 0.2687], ["H", 0.3333, 0.0, 0.2687], ["H", 0.1667, 0.1667, 0.2687], ["H", 0.3333, 0.5, 0.2687], ["H", 0.5, 0.8333, 0.2687], ["H", 0.5, 0.3333, 0.2687], ["H", 0.6667, 0.6667, 0.2687], ["H", 0.8333, 0.0, 0.2687], ["H", 0.6667, 0.1667, 0.2687], ["H", 0.8333, 0.5, 0.2687], ["H", 0.0, 0.8333, 0.2687], ["H", 0.0, 0.3333, 0.2687], ["Y", 0.1853, 0.6047, 0.7709], ["O", 0.8122, 0.6567, 0.6629], ["O", 0.0406, 0.8047, 0.8545], ["Zr", 0.8907, 0.2813, 0.853], ["O", 0.3396, 0.6981, 0.9622], ["O", 0.6915, 0.0613, 0.7222], ["Zr", 0.5825, 0.8862, 0.864], ["Zr", 0.3326, 0.7785, 0.6942], ["O", 0.7891, 0.9058, 0.8631], ["Y", 0.0822, 0.4035, 0.6922], ["O", 0.0981, 0.1849, 0.9132], ["O", 0.6142, 0.8815, 0.8143], ["O", 0.5033, 0.5047, 0.9617], ["O", 0.8478, 0.5689, 0.9014], ["O", 0.387, 0.8936, 0.8541], ["O", 0.4211, 0.9027, 0.7755], ["O", 0.6913, 0.2042, 0.7828], ["O", 0.5584, 0.8849, 0.9095], ["O", 0.7357, 0.6259, 0.8418], ["O", 0.1762, 0.705, 0.9059], ["Zr", 0.0048, 0.6741, 0.9323], ["O", 0.3149, 0.645, 0.661], ["O", 0.6777, 0.345, 0.665], ["O", 0.2552, 0.4892, 0.9073], ["O", 0.6799, 0.849, 0.6626], ["Y", 0.6773, 0.4004, 0.7596], ["Zr", 0.8578, 0.5429, 0.6942], ["Zr", 0.2384, 0.9873, 0.8547], ["O", 0.8374, 0.4316, 0.8375], ["Y", 0.6424, 0.459, 0.9299], ["O", 0.5839, 0.4524, 0.797], ["Zr", 0.1489, 0.0495, 0.9336], ["O", 0.5114, 0.012, 0.9637], ["O", 0.7043, 0.549, 0.7224], ["Y", 0.3206, 0.037, 0.76], ["O", 0.0522, 0.3696, 0.7751], ["Y", 0.1759, 0.3167, 0.8113], ["O", 0.4561, 0.6752, 0.8552], ["Y", 0.471, 0.6518, 0.9323], ["O", 0.0125, 0.5038, 0.9596], ["O", 0.4807, 0.7434, 0.7165], ["Y", 0.6097, 0.8681, 0.7545], ["O", 0.1025, 0.9754, 0.745], ["Y", 0.7998, 0.9972, 0.933], ["O", 0.4895, 0.9734, 0.664], ["Y", 0.2885, 0.3289, 0.8799], ["Zr", 0.9018, 0.7906, 0.7517], ["O", 0.841, 0.6502, 0.9623], ["O", 0.8446, 0.3797, 0.7256], ["O", 0.8608, 0.1796, 0.9615], ["O", 0.1759, 0.8175, 0.6632], ["Y", 0.528, 0.1585, 0.6937], ["Zr", 0.5294, 0.6047, 0.8122], ["O", 0.1215, 0.4087, 0.8491], ["Zr", 0.9352, 0.6498, 0.8189], ["O", 0.9437, 0.1568, 0.826], ["O", 0.6708, 0.1145, 0.85], ["Y", 0.1364, 0.9582, 0.6932], ["Zr", 0.0666, 0.3644, 0.9311], ["O", 0.9863, 0.8549, 0.9142], ["O", 0.9874, 0.5022, 0.6628], ["O", 0.1888, 0.1389, 0.8472], ["O", 0.9052, 0.2712, 0.8979], ["O", 0.8429, 0.1778, 0.6624], ["O", 0.1737, 0.3423, 0.9646], ["Zr", 0.866, 0.2227, 0.7524], ["O", 0.33, 0.9525, 0.7154], ["O", 0.8351, 0.035, 0.7729], ["O", 0.1815, 0.61, 0.7205], ["O", 0.3145, 0.1555, 0.9623], ["O", 0.335, 0.141, 0.6654], ["O", 0.7903, 0.8546, 0.7218], ["O", 0.6677, 0.3322, 0.9625], ["O", 0.9029, 0.6104, 0.7739], ["Zr", 0.8404, 0.945, 0.8129], ["O", 0.3954, 0.4116, 0.8355], ["Y", 0.232, 0.6439, 0.8611], ["O", 0.981, 0.1967, 0.7181], ["Zr", 0.8306, 0.743, 0.8815], ["O", 0.4904, 0.4961, 0.662], ["O", 0.4826, 0.2254, 0.7387], ["O", 0.1718, 0.3286, 0.6616], ["Y", 0.3682, 0.9041, 0.9291], ["Zr", 0.5453, 0.0423, 0.8095], ["O", 0.4019, 0.1086, 0.8171], ["O", 0.6959, 0.7403, 0.7804], ["O", 0.3496, 0.5599, 0.7896], ["Y", 0.5904, 0.37, 0.8428], ["O", 0.6619, 0.8312, 0.9633], ["O", 0.1662, 0.8498, 0.9608], ["O", 0.5024, 0.3548, 0.8888], ["O", 0.2812, 0.0295, 0.8996], ["O", 0.9861, 0.7345, 0.7147], ["Y", 0.6118, 0.6559, 0.6931], ["O", 0.9634, 0.8589, 0.7999], ["Zr", 0.8243, 0.0259, 0.6919], ["O", 0.9874, 0.0002, 0.6646], ["O", 0.6632, 0.6764, 0.9085], ["O", 0.9832, 0.9994, 0.9637], ["O", 0.1294, 0.6595, 0.8163]]}, "definitions": "The barrier for holes is the channel's valence edge less the insulator's, and that for electrons is the insulator's conduction edge less the channel's. By our own rule, the glass's valence edge passes over one filled level for every 20 anions, which in oxides usually puts it 0.2 to 0.7 eV under the highest, and with nitrogen can put it further. Its conduction edge passes over up to as many empty levels that are spread over fewer than ten atoms.", "run_times": ["r²SCAN and HSE06 on the channel's crystal (8 atoms): 8 s on 16 vCPUs (Intel Xeon).", "melt, quench and vibrations of the glass with PET-MAD, 6 runs (99 atoms): 1,968 to 2,516 s each on 4 vCPUs (AMD EPYC).", "r²SCAN relaxation of the glass in the DFT code, 6 runs (99 atoms): 97 to 996 s each on 16 vCPUs (AMD EPYC, Intel Xeon).", "levels of the glass in the DFT code, once with HSE06 and twice with dielectric-dependent PBE0, 6 runs (99 atoms): 216 to 471 s each on 16 vCPUs (AMD EPYC, Intel Xeon).", "melt and quench of the insulator on the channel with PET-MAD, 10 runs (268 atoms): 637 to 2,072 s each on 16 vCPUs (AMD EPYC, Intel Xeon).", "r²SCAN relaxation of the stack in the DFT code, 10 runs (364 atoms): 155 to 815 s each on 16 vCPUs (AMD EPYC, Intel Xeon)."]}